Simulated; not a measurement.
{"formula": "Na3Cr(BO3)(PO4)", "space_group": "P2_1/m", "property": "refractive index and optical absorption", "method": {"name": "r²SCAN+U by independent particles, moved to HSE06's gap, without excitons, local fields, phonons or spin–orbit coupling", "program": "dft", "known_error": "We have no test on magnets, and in our tests on 54 other crystals with direct gaps over 1.2 eV, it missed the refractive index measured below the gap by 3% on average."}, "notes": ["In a magnet one shift for all transitions is crude, and those within an ion's own shell, which colour many such crystals, are missing.", "The onsets share the error of HSE06's gap. In our tests on 44 magnetic insulators of 3d metals, HSE06 missed the measured gap, mostly an edge of absorption, by 0.7 eV on average, and was usually too wide.", "The remaining notes are on the crystal's structure and ground state.", "In our tests on oxides, the gap in r²SCAN with a U missed measured ones by 0.5 eV on average, and was about as often too wide as too narrow.", "r²SCAN+U can choose the wrong magnetic order, or give one to a crystal that really has none."], "values": {"refractive_index_at_long_wavelengths": 1.63, "electronic_permittivity": 2.67, "refractive_index_at_589_nm": 1.65, "refractive_index_at_589_nm_by_polarisation": {"along b": 1.61, "nearly perpendicular to the bc plane": 1.63, "at 7° from c": 1.71}, "birefringence_at_long_wavelengths": 0.089, "birefringence_at_589_nm": 0.096, "abbe_number": 50, "onset_of_direct_absorption_at_1_per_μm_eV": 5.38, "onset_above_band_gap_eV": 0.22, "onset_of_direct_absorption_at_10_per_μm_eV": 6.24, "direct_absorption_at_589_nm_per_μm": 0, "efficiency_of_an_ideal_solar_cell_0.5_μm_thick_by_direct_absorption_percent": 0.0}, "structure": {"cell": {"a": 5.195, "b": 6.472, "c": 8.825, "beta": 91.57}, "sites": [["Na", "2e", 0.2379, 0.25, 0.0714], ["Na", "4f", 0.2494, 0.5044, 0.7433], ["Cr", "2e", 0.7781, 0.25, 0.6651], ["B", "2e", 0.7256, 0.25, 0.9325], ["P", "2e", 0.2818, 0.25, 0.4216], ["O", "2e", 0.1258, 0.25, 0.566], ["O", "2e", 0.5247, 0.25, 0.8236], ["O", "2e", 0.5731, 0.25, 0.464], ["O", "2e", 0.6956, 0.25, 0.082], ["O", "2e", 0.9626, 0.25, 0.8612], ["O", "4f", 0.2154, 0.0614, 0.3211]], "relaxed_in": "r²SCAN+U (U = 1 eV on Cr)", "starting_structure": "a calculated one from the Materials Project"}, "ground_state": {"method": "r²SCAN+U", "program": "dft", "energy_above_hull_meV_per_atom": 17, "magnetic_order": "antiferromagnetic"}, "notes_on_the_results": {"notes": ["Every transition is moved up by 1.58 eV, which makes the least direct gap 5.17 eV, as in HSE06. That is also its band gap, to within 0.02 eV.", "The transition across r²SCAN+U's least direct gap is forbidden or nearly so: its Kane energy 2|p|²/m is under 0.01 eV. The first transition at that point whose mean Kane energy is 1 eV or more lies 1.18 eV higher.", "Some polarisation reaches 1 per μm at 5.33 eV, and each has done so by 5.63 eV. But they don't all reach it at once until 5.95 eV.", "Up to 12 eV, the mean ε₂, smoothed by 0.1 eV, has peaks of 1.5 at 6.3 eV, 2.3 at 7.7 eV, 1.7 at 9.7 eV and 2.0 at 10.7 eV."]}, "run_times": {"this_property": ["HSE06 single point with band energies (52 atoms, 12 k-points, bands at 8 k-points, spin-polarised): 2.3 min on 32 vCPUs (Intel Xeon).", "r²SCAN+U single point with independent-particle optics (52 atoms, 60 k-points, 30-point k-mesh for the optics, 338 bands, k·p interpolation between the k-points, spin-polarised): 2.9 min on 16 vCPUs (Intel Xeon).", "r²SCAN+U single point with independent-particle optics (52 atoms, 60 k-points, 1 k-point for the optics, 103 empty bands, spin-polarised): 93 s on 16 vCPUs (Intel Xeon).", "Together these used 2.4 vCPU-hours."]}}